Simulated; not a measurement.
{"formula": "AlAs", "space_group": "F-43m", "property": "the electronic and static permittivities, Born charges and optical vibrations at Γ", "method": {"name": "the dielectric response, starting from the crystal as relaxed in r²SCAN+D4", "program": "our DFT code", "run_in": "r²SCAN+D4", "as_run": ["Our DFT code calculated the response to a field by perturbation theory in r²SCAN, and the vibrations at Γ from displacements in r²SCAN+D4, for the relaxed crystal."], "by_quantity": ["birefringence: r²SCAN, of the electrons alone, at long wavelengths; in size", "electronic permittivity: r²SCAN", "refractive index: r²SCAN, of the electrons alone, at long wavelengths"], "in_general": "Perturbation theory gives the electronic permittivity and, except in most magnets, the Born charges. Where it can't take the ground state's functional, another stands in. Harmonic vibrations give the ions' part. Against measurements, r²SCAN's electronic permittivity was typically 5% off (HSE06's 2%), at worst 31% high or 66% low, and the top frequency 3%. Across 120 crystals, r²SCAN's static permittivity was typically 4% off below 20, and 21% above. Our DFT code gives the electrons' response and force constants. A repeat uses VASP. Our own scripts take slopes where runs give only forces or Berry phases, impose symmetry and sum rules, find the modes, and apply Gonze and Lee's formulas."}, "notes": ["Our DFT code calculated the response to a field by perturbation theory in r²SCAN, and the vibrations at Γ from displacements in r²SCAN+D4, for the relaxed crystal."], "structure": {"cell": {"a": 5.66}, "sites": [["Al", "4a", 0, 0, 0], ["As", "4c", 0.25, 0.25, 0.25]], "relaxed_in": "r²SCAN+D4", "starting_structure": "a measured one from the Crystallography Open Database"}, "values": {"electronic_permittivity": "8.17 (in r²SCAN)", "static_permittivity": 10.1, "refractive_index": "2.859 (in r²SCAN)", "birefringence": "0 (in r²SCAN)", "lowest_optical_vibration_at_Γ_in_cm⁻¹": 362, "highest_vibration_at_Γ_without_the_longitudinal_shift_in_cm⁻¹": 362, "highest_vibration_at_Γ_with_the_longitudinal_shift_in_cm⁻¹": 403}, "notes_on_the_results": {"notes": ["Electronic permittivity ε∞, with the ions held: 8.17. Well below the gap and above the vibrations, the mean gives a refractive index of 2.859.", "Born charges in e, as means over directions: Al +2.16, As −2.16.", "Static permittivity, with the ions free and the cell held: 10.1. The ions' part comes from the vibration at 362 cm⁻¹, whose kinetic energy is 74% Al and 26% As.", "Optical vibrations at Γ, without the longitudinal shift, in cm⁻¹: 362* (×3). Those marked * are infrared-active. With the field that a long polar wave brings, the highest frequency in any direction is 403 cm⁻¹."]}, "run_times": {"this_calculation": ["Our DFT code, r²SCAN+D4 finite-difference Γ-point phonons with their ground state (2 atoms, 7×7×7 k-mesh): 5 s on 4 vCPUs (Intel Xeon).", "Our DFT code, r²SCAN DFPT permittivity and Born charges with their ground state (2 atoms, 7×7×7 k-mesh, 8×8×8 k-mesh for the field's response in a reduced basis): 18 s on 4 vCPUs (Intel Xeon).", "Together these used 92 vCPU-seconds."]}}